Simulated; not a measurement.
{"material": "amorphous Ta₂O₅ on InAlAs₂", "family": "amorphous insulators on silicon, germanium and other cubic channels", "design": {"channel": "InAlAs2", "host": "Ta", "guest": null, "share": 0.3, "nitrogen": 0}, "what": "one periodic stack of amorphous Ta₂O₅ and InAlAs₂(001), with two interfaces", "formula": "Al24In24Ta38As40O107", "method": "A stack is periodic, with two abrupt interfaces on InAlAs₂(001), and has no native oxide, interlayer, hydrogen or fixed charge. Both of the channel's faces end in Al and In. The insulator has just enough extra anions to take the electrons of the faces' cut bonds. The channel is an unstrained, ordered cell of eight atoms, and not a random alloy. The insulator was melted and quenched between the faces by the learned potential PET-MAD, with every mass set to 25 u, under restraints that keep the channel whole, its back bonds free of anions, the anions apart and the film unpolarised. Then r²SCAN relaxed it for up to about eight steps at one k-point, with the channel's inner planes held, and lined up the two sides by the potentials at their atoms. The insulator's edges are medians over 6 cells of the glass alone, which PET-MAD quenched and r²SCAN relaxed. They are from PBE0 with 1/ε∞ of exact exchange, in one snapshot of PET-MAD's zero-point and 300 K vibrations. The channel's edges are HSE06's at r²SCAN's lattice, with the valence edge raised as spin–orbit coupling raises r²SCAN's. The code is our DFT code, but for the channel's lattice and spin–orbit shift and the glass's ε∞, which are VASP's.", "check_against_measurements": {"summary": "This method failed its check, against internal photoemission from one group on 12 channels and photoemission from seven groups on silicon. Between channels, a change in the insulator's conduction edge over the channel's valence edge was 0.68 eV off (root mean square), where 0.5 was allowed and predicting no change gives 0.70. A change of insulator was 0.69 eV off for electrons, against 0.64, and 0.87 for holes, against 0.92. Without silica, both were about twice as far off as predicting no change. Against internal photoemission, the conduction edges of insulators other than silica lay 0.5 eV too low on silicon, on average, and 0.5 eV too high on germanium. Barriers for holes were 0.7 eV too high on average, and Al₂O₃'s and HfO₂'s on silicon 0.9 to 2.3 eV too high. Nine of the alloy channels weren't compared, SiGe among them. The channel's gap, which the barrier for electrons subtracts, is unchecked, as are the density, the permittivity and the bonds.", "properties": {}}, "caveats": ["The potential feels no long-range field, and it sets where the ions near the interface end up, and so the interface's dipole. Melting eight pairs again in r²SCAN moved their mean barriers by up to 0.7 eV, and the standard errors leave that out.", "A stack has a gap if r²SCAN gives it over 0.3 eV at its one k-point. The others are averaged in, and the mean is unsound if they are the majority.", "By our own rule, a cell is partly crystallised if its cations' strongest Bragg peak is over half a perfect crystal's. Glassy ones have 0.15 to 0.4 of it, and some lie between.", "The hybrid's gaps of these glasses can miss those of real films by about 2 eV either way. Silica's is 9.9 eV against a measured 8.9 (Afanas'ev and Stesmans, 2000)."], "this_stack": {"electron_barrier_ev": 1.322, "hole_barrier_ev": 2.996, "r2scan_gap_at_one_k_point_ev": 1.864}, "mean_of_all_stacks": {"electron_barrier_ev": 0.984, "hole_barrier_ev": 3.334, "percent_with_a_gap": 100.0}, "partly_crystallised": false, "strongest_bragg_peak_of_the_cations": 0.242, "mean_atom_of_the_channel_faces": {"bonds_to_insulator_anions": 2.25, "bonds_to_insulator_cations": 0.062, "bonds_along_the_face": 0.0, "share_with_under_four_bonds": 0.062}, "largest_force_left_ev_angstrom": 0.057, "quench_ps": 13.8, "structure_from_learned_potential": {"lattice_angstrom": [[11.771, 0.0, 0.0], [0.0, 11.771, 0.0], [0.0, 0.0, 31.805]], "sites_fractional": [["Al", 0.0248, 0.0111, 0.4676], ["In", 0.2725, 0.2713, 0.4533], ["Al", 0.0334, 0.5193, 0.4626], ["In", 0.2617, 0.7504, 0.4664], ["Al", 0.4798, 0.98, 0.4645], ["In", 0.7505, 0.2118, 0.471], ["Al", 0.4863, 0.4866, 0.459], ["In", 0.7673, 0.7467, 0.4586], ["As", 0.1098, 0.3726, 0.4128], ["As", 0.4011, 0.1252, 0.414], ["As", 0.1201, 0.8724, 0.4192], ["As", 0.3963, 0.6344, 0.4146], ["As", 0.622, 0.3589, 0.4222], ["As", 0.8915, 0.1179, 0.4181], ["As", 0.6161, 0.8717, 0.4205], ["As", 0.8993, 0.6214, 0.414], ["Al", 0.9968, 0.2461, 0.3698], ["In", 0.2519, 0.0007, 0.3718], ["Al", 0.0058, 0.7547, 0.3696], ["In", 0.2525, 0.5054, 0.3714], ["Al", 0.5078, 0.2531, 0.3694], ["In", 0.7509, 0.0024, 0.3715], ["Al", 0.5046, 0.7533, 0.369], ["In", 0.7492, 0.494, 0.3726], ["As", 0.1142, 0.125, 0.3238], ["As", 0.3858, 0.375, 0.3238], ["As", 0.1142, 0.625, 0.3238], ["As", 0.3858, 0.875, 0.3238], ["As", 0.6142, 0.125, 0.3238], ["As", 0.8858, 0.375, 0.3238], ["As", 0.6142, 0.625, 0.3238], ["As", 0.8858, 0.875, 0.3238], ["Al", 0.0, 0.0, 0.2776], ["In", 0.25, 0.25, 0.2776], ["Al", 0.0, 0.5, 0.2776], ["In", 0.25, 0.75, 0.2776], ["Al", 0.5, 0.0, 0.2776], ["In", 0.75, 0.25, 0.2776], ["Al", 0.5, 0.5, 0.2776], ["In", 0.75, 0.75, 0.2776], ["As", 0.1142, 0.375, 0.2313], ["As", 0.3858, 0.125, 0.2313], ["As", 0.1142, 0.875, 0.2313], ["As", 0.3858, 0.625, 0.2313], ["As", 0.6142, 0.375, 0.2313], ["As", 0.8858, 0.125, 0.2313], ["As", 0.6142, 0.875, 0.2313], ["As", 0.8858, 0.625, 0.2313], ["Al", 0.0, 0.25, 0.185], ["In", 0.25, 0.0, 0.185], ["Al", 0.0, 0.75, 0.185], ["In", 0.25, 0.5, 0.185], ["Al", 0.5, 0.25, 0.185], ["In", 0.75, 0.0, 0.185], ["Al", 0.5, 0.75, 0.185], ["In", 0.75, 0.5, 0.185], ["As", 0.1142, 0.125, 0.1388], ["As", 0.3858, 0.375, 0.1388], ["As", 0.1142, 0.625, 0.1388], ["As", 0.3858, 0.875, 0.1388], ["As", 0.6142, 0.125, 0.1388], ["As", 0.8858, 0.375, 0.1388], ["As", 0.6142, 0.625, 0.1388], ["As", 0.8858, 0.875, 0.1388], ["Al", 0.9955, 0.005, 0.0941], ["In", 0.2421, 0.2577, 0.0914], ["Al", 0.0066, 0.4939, 0.0944], ["In", 0.2485, 0.7479, 0.0915], ["Al", 0.4948, 0.0096, 0.0937], ["In", 0.7444, 0.2484, 0.0889], ["Al", 0.4994, 0.5031, 0.0902], ["In", 0.7434, 0.7538, 0.0914], ["As", 0.1088, 0.3783, 0.0417], ["As", 0.379, 0.1315, 0.0466], ["As", 0.0992, 0.8729, 0.0501], ["As", 0.3874, 0.6319, 0.0424], ["As", 0.6037, 0.3747, 0.0403], ["As", 0.8873, 0.122, 0.0447], ["As", 0.6098, 0.8936, 0.0488], ["As", 0.8855, 0.6124, 0.0537], ["Al", 0.9969, 0.2413, 0.9939], ["In", 0.2406, 0.9941, 0.0085], ["Al", 0.9653, 0.7573, 0.0076], ["In", 0.2554, 0.4981, 0.9979], ["Al", 0.458, 0.2703, 0.9952], ["In", 0.7697, 0.9789, 0.9987], ["Al", 0.4815, 0.7916, 0.0008], ["In", 0.7809, 0.4717, 0.0042], ["O", 0.0386, 0.8684, 0.8519], ["Ta", 0.2591, 0.4994, 0.5202], ["Ta", 0.5136, 0.33, 0.741], ["Ta", 0.5362, 0.5436, 0.5622], ["O", 0.1761, 0.7356, 0.7829], ["O", 0.6334, 0.6914, 0.8033], ["O", 0.8746, 0.6614, 0.792], ["Ta", 0.9473, 0.3419, 0.6671], ["Ta", 0.7275, 0.729, 0.943], ["O", 0.3038, 0.1632, 0.827], ["O", 0.0183, 0.4382, 0.6312], ["O", 0.5397, 0.729, 0.6838], ["O", 0.1647, 0.5806, 0.4747], ["O", 0.9693, 0.4435, 0.7912], ["Ta", 0.3361, 0.3359, 0.9064], ["Ta", 0.0057, 0.4815, 0.5679], ["Ta", 0.3386, 0.0331, 0.5345], ["O", 0.005, 0.9874, 0.9247], ["O", 0.5034, 0.1975, 0.9504], ["Ta", 0.1631, 0.1353, 0.6396], ["O", 0.8136, 0.8554, 0.8378], ["O", 0.1734, 0.3546, 0.5158], ["Ta", 0.8997, 0.1804, 0.8328], ["O", 0.4685, 0.4051, 0.6796], ["O", 0.3826, 0.1024, 0.5855], ["O", 0.166, 0.6843, 0.8749], ["O", 0.0025, 0.9241, 0.5106], ["O", 0.7848, 0.3606, 0.8946], ["Ta", 0.8727, 0.5338, 0.7535], ["Ta", 0.4667, 0.1481, 0.8329], ["O", 0.0991, 0.1134, 0.8639], ["O", 0.5102, 0.0282, 0.5171], ["O", 0.3466, 0.9278, 0.482], ["Ta", 0.315, 0.7549, 0.583], ["O", 0.3729, 0.8809, 0.9819], ["O", 0.5769, 0.4144, 0.5932], ["Ta", 0.1209, 0.1064, 0.9261], ["O", 0.4336, 0.6923, 0.7565], ["O", 0.5379, 0.2555, 0.793], ["O", 0.3557, 0.3598, 0.971], ["O", 0.042, 0.3129, 0.7172], ["O", 0.1934, 0.2102, 0.5908], ["O", 0.9687, 0.4893, 0.5103], ["O", 0.5363, 0.9371, 0.9336], ["Ta", 0.6852, 0.6647, 0.6737], ["O", 0.7804, 0.8882, 0.9235], ["O", 0.2528, 0.2044, 0.9205], ["Ta", 0.044, 0.6347, 0.9178], ["O", 0.918, 0.8425, 0.585], ["O", 0.9886, 0.1066, 0.5611], ["O", 0.1034, 0.9928, 0.6216], ["O", 0.2143, 0.1242, 0.7445], ["O", 0.4454, 0.0516, 0.782], ["Ta", 0.7695, 0.7037, 0.8354], ["O", 0.8566, 0.0604, 0.8664], ["Ta", 0.1705, 0.5963, 0.7495], ["O", 0.9193, 0.7248, 0.8968], ["O", 0.5647, 0.9879, 0.6058], ["O", 0.2071, 0.5705, 0.9385], ["O", 0.9049, 0.5959, 0.5846], ["O", 0.2378, 0.4496, 0.7345], ["Ta", 0.375, 0.9133, 0.9174], ["O", 0.8617, 0.435, 0.7034], ["O", 0.3939, 0.741, 0.9223], ["O", 0.1564, 0.8008, 0.5744], ["Ta", 0.0922, 0.4172, 0.8296], ["O", 0.4895, 0.4764, 0.7617], ["O", 0.257, 0.6612, 0.7053], ["O", 0.3035, 0.6714, 0.526], ["O", 0.7646, 0.0818, 0.5851], ["O", 0.7765, 0.6482, 0.7198], ["O", 0.1785, 0.5307, 0.8059], ["Ta", 0.1604, 0.1179, 0.8082], ["O", 0.0262, 0.5881, 0.7301], ["O", 0.9917, 0.1273, 0.7901], ["O", 0.1809, 0.0213, 0.544], ["O", 0.6428, 0.3047, 0.7077], ["O", 0.2185, 0.2657, 0.673], ["O", 0.5545, 0.5405, 0.503], ["Ta", 0.8049, 0.7233, 0.5716], ["O", 0.8335, 0.711, 0.5143], ["O", 0.4217, 0.0446, 0.8835], ["O", 0.0124, 0.1912, 0.6501], ["O", 0.8225, 0.2969, 0.6275], ["Ta", 0.1763, 0.8242, 0.832], ["O", 0.3835, 0.2403, 0.7307], ["O", 0.6721, 0.625, 0.5714], ["O", 0.1494, 0.2907, 0.7941], ["O", 0.0813, 0.1442, 0.4822], ["O", 0.381, 0.4686, 0.554], ["O", 0.7658, 0.5809, 0.9538], ["O", 0.7438, 0.4634, 0.7799], ["Ta", 0.5957, 0.3693, 0.6518], ["O", 0.2197, 0.39, 0.8722], ["Ta", 0.3712, 0.0586, 0.7292], ["Ta", 0.8632, 0.2078, 0.5779], ["Ta", 0.9299, 0.3802, 0.9171], ["Ta", 0.1954, 0.2966, 0.7292], ["O", 0.3049, 0.8602, 0.8657], ["Ta", 0.7205, 0.4195, 0.8376], ["Ta", 0.048, 0.9215, 0.569], ["O", 0.3104, 0.0702, 0.6641], ["O", 0.8318, 0.805, 0.9908], ["O", 0.9793, 0.2991, 0.8598], ["O", 0.0174, 0.4945, 0.8776], ["O", 0.0215, 0.2494, 0.9352], ["O", 0.334, 0.7806, 0.6432], ["O", 0.7983, 0.5464, 0.8549], ["O", 0.7742, 0.2636, 0.817], ["O", 1.0, 0.3123, 0.5626], ["O", 0.8783, 0.3386, 0.9765], ["Ta", 0.5847, 0.0868, 0.9205], ["O", 0.5924, 0.7346, 0.9715], ["O", 0.4468, 0.6552, 0.5895], ["Ta", 0.4996, 0.6028, 0.7994], ["O", 0.978, 0.5125, 0.9496], ["O", 0.6118, 0.123, 0.863], ["O", 0.3452, 0.8978, 0.7232], ["O", 0.1945, 0.9627, 0.801], ["O", 0.2376, 0.9875, 0.9369], ["O", 0.7585, 0.7485, 0.6342], ["O", 0.3851, 0.6298, 0.8391], ["O", 0.3544, 0.4272, 0.473], ["Ta", 0.1225, 0.203, 0.5357], ["Ta", 0.3206, 0.6234, 0.896], ["O", 0.3753, 0.8841, 0.5641], ["O", 0.555, 0.2165, 0.6326], ["O", 0.4455, 0.2807, 0.8704], ["O", 0.4019, 0.4939, 0.9086], ["O", 0.2925, 0.1756, 0.5104], ["O", 0.1078, 0.1269, 0.9868], ["O", 0.6967, 0.8525, 0.5514], ["O", 0.7173, 0.0559, 0.5008], ["O", 0.5761, 0.4794, 0.8379], ["Ta", 0.4722, 0.0847, 0.6355], ["Ta", 0.3837, 0.757, 0.7005], ["O", 0.0537, 0.725, 0.9658], ["Ta", 0.9011, 0.91, 0.8868], ["O", 0.1516, 0.5378, 0.5665], ["O", 0.6784, 0.7123, 0.8873], ["O", 0.674, 0.5152, 0.6571], ["Ta", 0.6571, 0.0001, 0.5514], ["O", 0.792, 0.2676, 0.5321], ["O", 0.7152, 0.0905, 0.9511], ["O", 0.5037, 0.0561, 0.6954]]}, "structure_after_r2scan": {"lattice_angstrom": [[11.771, 0.0, 0.0], [0.0, 11.771, 0.0], [0.0, 0.0, 31.805]], "sites_fractional": [["Al", 0.0192, 0.0137, 0.4672], ["In", 0.269, 0.2709, 0.4531], ["Al", 0.0284, 0.5213, 0.4629], ["In", 0.2553, 0.7501, 0.4657], ["Al", 0.476, 0.9824, 0.4636], ["In", 0.7472, 0.2182, 0.471], ["Al", 0.4812, 0.4885, 0.4583], ["In", 0.7643, 0.7488, 0.4585], ["As", 0.1068, 0.3732, 0.4139], ["As", 0.3987, 0.1273, 0.4138], ["As", 0.1168, 0.8746, 0.4194], ["As", 0.391, 0.6355, 0.4144], ["As", 0.619, 0.361, 0.4221], ["As", 0.8878, 0.1212, 0.4183], ["As", 0.6124, 0.8708, 0.4206], ["As", 0.8964, 0.6238, 0.4142], ["Al", 0.9964, 0.2464, 0.3696], ["In", 0.2509, 0.0002, 0.3715], ["Al", 0.005, 0.7548, 0.3694], ["In", 0.25, 0.5034, 0.3712], ["Al", 0.5071, 0.2531, 0.3689], ["In", 0.7497, 0.0014, 0.3716], ["Al", 0.5028, 0.7522, 0.3687], ["In", 0.7485, 0.4948, 0.3722], ["As", 0.1142, 0.125, 0.3238], ["As", 0.3858, 0.375, 0.3238], ["As", 0.1142, 0.625, 0.3238], ["As", 0.3858, 0.875, 0.3238], ["As", 0.6142, 0.125, 0.3238], ["As", 0.8858, 0.375, 0.3238], ["As", 0.6142, 0.625, 0.3238], ["As", 0.8858, 0.875, 0.3238], ["Al", 0.0, 0.0, 0.2776], ["In", 0.25, 0.25, 0.2776], ["Al", 0.0, 0.5, 0.2776], ["In", 0.25, 0.75, 0.2776], ["Al", 0.5, 0.0, 0.2776], ["In", 0.75, 0.25, 0.2776], ["Al", 0.5, 0.5, 0.2776], ["In", 0.75, 0.75, 0.2776], ["As", 0.1142, 0.375, 0.2313], ["As", 0.3858, 0.125, 0.2313], ["As", 0.1142, 0.875, 0.2313], ["As", 0.3858, 0.625, 0.2313], ["As", 0.6142, 0.375, 0.2313], ["As", 0.8858, 0.125, 0.2313], ["As", 0.6142, 0.875, 0.2313], ["As", 0.8858, 0.625, 0.2313], ["Al", 0.0, 0.25, 0.185], ["In", 0.25, 0.0, 0.185], ["Al", 0.0, 0.75, 0.185], ["In", 0.25, 0.5, 0.185], ["Al", 0.5, 0.25, 0.185], ["In", 0.75, 0.0, 0.185], ["Al", 0.5, 0.75, 0.185], ["In", 0.75, 0.5, 0.185], ["As", 0.1142, 0.125, 0.1388], ["As", 0.3858, 0.375, 0.1388], ["As", 0.1142, 0.625, 0.1388], ["As", 0.3858, 0.875, 0.1388], ["As", 0.6142, 0.125, 0.1388], ["As", 0.8858, 0.375, 0.1388], ["As", 0.6142, 0.625, 0.1388], ["As", 0.8858, 0.875, 0.1388], ["Al", 0.9949, 0.0058, 0.0937], ["In", 0.2438, 0.2555, 0.0911], ["Al", 0.006, 0.494, 0.0941], ["In", 0.2501, 0.7468, 0.0919], ["Al", 0.4967, 0.0082, 0.0931], ["In", 0.7444, 0.2478, 0.0889], ["Al", 0.4999, 0.5023, 0.0901], ["In", 0.7431, 0.7541, 0.0919], ["As", 0.108, 0.3757, 0.0419], ["As", 0.3804, 0.1293, 0.0454], ["As", 0.0999, 0.8719, 0.0511], ["As", 0.3895, 0.6325, 0.0423], ["As", 0.6029, 0.3722, 0.04], ["As", 0.8847, 0.1206, 0.0435], ["As", 0.6122, 0.8924, 0.0477], ["As", 0.8831, 0.6125, 0.0539], ["Al", 0.9966, 0.2408, 0.9935], ["In", 0.2394, 0.992, 0.0082], ["Al", 0.9682, 0.7552, 0.0085], ["In", 0.2546, 0.4979, 0.9993], ["Al", 0.4556, 0.2703, 0.9946], ["In", 0.7683, 0.9782, 0.9954], ["Al", 0.4824, 0.7914, 0.0001], ["In", 0.7802, 0.4705, 0.0044], ["O", 0.035, 0.8643, 0.8525], ["Ta", 0.2551, 0.4997, 0.5202], ["Ta", 0.5182, 0.3264, 0.7369], ["Ta", 0.5338, 0.5453, 0.5612], ["O", 0.1758, 0.7368, 0.7826], ["O", 0.6156, 0.6991, 0.8005], ["O", 0.8647, 0.6675, 0.7911], ["Ta", 0.9426, 0.3444, 0.6678], ["Ta", 0.7311, 0.7281, 0.9434], ["O", 0.3013, 0.1592, 0.8269], ["O", 0.0116, 0.4409, 0.6318], ["O", 0.5359, 0.7237, 0.6863], ["O", 0.1601, 0.5821, 0.4756], ["O", 0.9698, 0.4517, 0.7933], ["Ta", 0.3403, 0.3366, 0.9064], ["Ta", 0.0027, 0.484, 0.5681], ["Ta", 0.3347, 0.0358, 0.5335], ["O", 0.0034, 0.9886, 0.9244], ["O", 0.4948, 0.2055, 0.947], ["Ta", 0.1585, 0.1367, 0.6399], ["O", 0.8087, 0.8531, 0.839], ["O", 0.1678, 0.3574, 0.5179], ["Ta", 0.9049, 0.181, 0.8342], ["O", 0.479, 0.3957, 0.6763], ["O", 0.381, 0.1067, 0.5843], ["O", 0.167, 0.6849, 0.8757], ["O", 0.9994, 0.9271, 0.5107], ["O", 0.7865, 0.37, 0.8949], ["Ta", 0.8749, 0.5406, 0.7535], ["Ta", 0.4664, 0.1504, 0.8308], ["O", 0.0899, 0.1182, 0.8626], ["O", 0.5069, 0.0291, 0.5165], ["O", 0.3423, 0.9326, 0.4815], ["Ta", 0.3119, 0.756, 0.5817], ["O", 0.3692, 0.8756, 0.9808], ["O", 0.58, 0.4154, 0.5912], ["Ta", 0.1197, 0.108, 0.9255], ["O", 0.4097, 0.6761, 0.7551], ["O", 0.539, 0.2523, 0.7899], ["O", 0.3507, 0.3589, 0.9717], ["O", 0.0413, 0.3182, 0.7173], ["O", 0.1893, 0.21, 0.5911], ["O", 0.9642, 0.4911, 0.5109], ["O", 0.532, 0.9424, 0.9358], ["Ta", 0.6831, 0.6653, 0.6731], ["O", 0.7759, 0.8945, 0.9249], ["O", 0.2491, 0.2078, 0.9175], ["Ta", 0.0486, 0.6366, 0.9204], ["O", 0.9146, 0.8455, 0.5853], ["O", 0.9831, 0.109, 0.5616], ["O", 0.0975, 0.9951, 0.622], ["O", 0.2122, 0.1267, 0.7439], ["O", 0.4408, 0.0529, 0.7801], ["Ta", 0.7527, 0.7073, 0.8329], ["O", 0.8568, 0.0588, 0.8659], ["Ta", 0.1765, 0.6001, 0.7484], ["O", 0.9228, 0.7329, 0.904], ["O", 0.5616, 0.9854, 0.6048], ["O", 0.2099, 0.5694, 0.9394], ["O", 0.9024, 0.5991, 0.5849], ["O", 0.2427, 0.4514, 0.7334], ["Ta", 0.3738, 0.9131, 0.9169], ["O", 0.8597, 0.4381, 0.7043], ["O", 0.3938, 0.7408, 0.9192], ["O", 0.1527, 0.8036, 0.5741], ["Ta", 0.0937, 0.4218, 0.83], ["O", 0.4995, 0.4723, 0.7582], ["O", 0.246, 0.666, 0.7006], ["O", 0.3009, 0.6736, 0.5255], ["O", 0.7606, 0.0833, 0.5851], ["O", 0.7798, 0.6496, 0.7176], ["O", 0.1822, 0.5308, 0.8047], ["Ta", 0.1579, 0.1184, 0.8072], ["O", 0.0293, 0.5899, 0.7319], ["O", 0.9903, 0.1332, 0.789], ["O", 0.1773, 0.0249, 0.5444], ["O", 0.6504, 0.2981, 0.7052], ["O", 0.2143, 0.2674, 0.6726], ["O", 0.5497, 0.5418, 0.5023], ["Ta", 0.8031, 0.7253, 0.5709], ["O", 0.8359, 0.7143, 0.514], ["O", 0.422, 0.0432, 0.8824], ["O", 0.0057, 0.1949, 0.6493], ["O", 0.8108, 0.3009, 0.6291], ["Ta", 0.1736, 0.823, 0.8323], ["O", 0.3813, 0.242, 0.7294], ["O", 0.67, 0.6281, 0.5691], ["O", 0.1511, 0.2951, 0.7943], ["O", 0.0755, 0.1465, 0.4828], ["O", 0.3764, 0.4734, 0.555], ["O", 0.7639, 0.579, 0.9535], ["O", 0.7474, 0.4647, 0.7796], ["Ta", 0.6092, 0.3638, 0.6487], ["O", 0.2273, 0.4021, 0.8731], ["Ta", 0.3691, 0.0612, 0.7272], ["Ta", 0.858, 0.2102, 0.5792], ["Ta", 0.9313, 0.3835, 0.9172], ["Ta", 0.1951, 0.2999, 0.729], ["O", 0.3022, 0.8641, 0.8642], ["Ta", 0.7221, 0.4233, 0.8369], ["Ta", 0.0446, 0.9242, 0.569], ["O", 0.308, 0.0726, 0.6629], ["O", 0.8357, 0.802, 0.9899], ["O", 0.9817, 0.3046, 0.8608], ["O", 0.0206, 0.4987, 0.8789], ["O", 0.0202, 0.2487, 0.9352], ["O", 0.3344, 0.7827, 0.6418], ["O", 0.7945, 0.5552, 0.8538], ["O", 0.7789, 0.267, 0.8198], ["O", 0.9948, 0.3137, 0.5636], ["O", 0.8793, 0.3392, 0.9764], ["Ta", 0.5788, 0.0903, 0.9193], ["O", 0.5946, 0.7353, 0.9708], ["O", 0.4474, 0.6604, 0.5881], ["Ta", 0.4919, 0.5967, 0.7973], ["O", 0.9787, 0.5151, 0.9509], ["O", 0.6085, 0.1224, 0.8614], ["O", 0.3487, 0.898, 0.7219], ["O", 0.1845, 0.9627, 0.8007], ["O", 0.2371, 0.9895, 0.936], ["O", 0.7507, 0.7506, 0.6328], ["O", 0.382, 0.6207, 0.8386], ["O", 0.3506, 0.4274, 0.4736], ["Ta", 0.1163, 0.2044, 0.5362], ["Ta", 0.322, 0.6171, 0.8961], ["O", 0.3689, 0.8872, 0.5634], ["O", 0.5612, 0.2137, 0.6281], ["O", 0.4442, 0.2832, 0.8671], ["O", 0.4097, 0.4934, 0.9111], ["O", 0.2866, 0.1795, 0.5107], ["O", 0.1084, 0.1267, 0.9859], ["O", 0.6962, 0.8556, 0.5493], ["O", 0.7143, 0.062, 0.5004], ["O", 0.5752, 0.4797, 0.8356], ["Ta", 0.4723, 0.0865, 0.6334], ["Ta", 0.3787, 0.7558, 0.6988], ["O", 0.0654, 0.7203, 0.9698], ["Ta", 0.8992, 0.908, 0.8878], ["O", 0.1477, 0.5414, 0.5669], ["O", 0.6785, 0.7166, 0.8871], ["O", 0.6743, 0.5166, 0.6557], ["Ta", 0.6545, 0.0023, 0.5502], ["O", 0.7877, 0.27, 0.5334], ["O", 0.7074, 0.0976, 0.9508], ["O", 0.5024, 0.0651, 0.6939]]}, "definitions": "The barrier for holes is the channel's valence edge less the insulator's, and that for electrons is the insulator's conduction edge less the channel's. By our own rule, the glass's valence edge passes over one filled level for every 20 anions, which in oxides usually puts it 0.2 to 0.7 eV under the highest, and with nitrogen can put it further. Its conduction edge passes over up to as many empty levels that are spread over fewer than ten atoms.", "run_times": ["r²SCAN and HSE06 on the channel's crystal in our DFT code (8 atoms): 322 s on 16 vCPUs (Intel Xeon).", "melt, quench and vibrations of the glass with PET-MAD, 6 runs (98 atoms): 900 to 1,981 s each on 4 vCPUs (AMD EPYC, Intel Xeon).", "r²SCAN relaxation of the glass in our DFT code, 6 runs (98 atoms): 135 to 507 s each on 16 vCPUs (AMD EPYC, Intel Xeon).", "levels of the glass in our DFT code, once with HSE06 and twice with dielectric-dependent PBE0, 6 runs (98 atoms): 205 to 414 s each on 16 vCPUs (AMD EPYC).", "melt and quench of the insulator on the channel with PET-MAD, 10 runs (233 atoms): 601 to 1,482 s each on 16 vCPUs (AMD EPYC, Intel Xeon).", "r²SCAN relaxation of the stack in our DFT code, 10 runs (233 atoms): 204 to 470 s each on 16 vCPUs (AMD EPYC, Intel Xeon)."]}